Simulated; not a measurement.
{"formula": "K3AmSi2O7", "space_group": "Cmcm", "property": "Bader charges", "method": {"name": "r²SCAN, with Bader's analysis of the density", "program": "our DFT code", "known_error": "In our tests on over 100 crystals, our DFT code's and VASP's mean charges of an element differed by 0.01 e in the median, and by about 0.3 e at most, in perchlorates, where our DFT code's match a calculation with all the electrons."}, "notes": ["Sites are numbered by element in the order of the structure's list, and are given only where an element's atoms differ by 0.05 e or more.", "A Bader charge is not an oxidation state: in a salt it's usually smaller, and in an alloy it also counts how the atoms share the space.", "Our own script averages the atoms' charges, and gives any maximum of the density on a bond between two like atoms of a non-metal or metalloid to those atoms.", "The values leave out spin–orbit coupling.", "The remaining notes are on the crystal's structure and ground state.", "One compound that might be among its lowest competing phases, KAm₉Si₆O₂₆ (structure by analogy, space group P3, with 42 atoms in its primitive cell), went uncalculated, so the energy above the hull may be too low.", "Nearly all the compounds of Am from which the hull is built are copies of like elements' compounds, so a missing competing phase is likelier than usual.", "A partly filled 5f shell has several states in r²SCAN, and a calculation can end in one that is up to 0.1 eV per atom above the lowest, with another gap and another ranking of the magnetic orders. An order of the 5f electrons can distort a crystal far more here than it really does: in our tests it strained a cubic one by 3.5%. In our tests against measurement, r²SCAN bound trivalent americium too weakly, by about 0.8 eV for each Am atom, and tetravalent by 0.4. So it can make americium divalent where it really isn't.", "The ground state's moments on americium are the spins alone, without the orbital moments that spin–orbit coupling brings. In trivalent americium, the usual kind, the orbital moment cancels the spin, so americium may really have no moment.", "r²SCAN puts the filled 5f levels of americium too high and the empty ones too low, so the real gap may be much wider than r²SCAN's, as it was by 1.5 to 2 eV in our tests of three dioxides.", "With spin–orbit coupling a gap in r²SCAN is usually too narrow, so it needn't be nearer the real one than the gap without.", "r²SCAN can choose the wrong magnetic order, or give one to a crystal that really has none."], "caution": "The crystal's structure or ground state is in some doubt; see the notes after the results.", "values": {"mean_charges_e": {"K": 0.85, "Am": 2.16, "Si": 3.31, "O": -1.62}, "charges_of_unlike_sites_e": {"O1": -1.72, "O2": -1.6, "O3": -1.6}, "mean_basin_volumes_Å3": {"K": 19.6, "Am": 17.7, "Si": 2.8, "O": 17.3}}, "structure": {"cell": {"a": 5.831, "b": 10.147, "c": 14.231}, "sites": [["K", "4c", 0, 0.0254, 0.25], ["K", "8f", 0, 0.3245, 0.5927], ["Am", "4a", 0, 0, 0], ["Si", "8f", 0, 0.3418, 0.136], ["O", "4c", 0, 0.3074, 0.25], ["O", "8f", 0, 0.1999, 0.0831], ["O", "16h", 0.2286, 0.4251, 0.1096]], "relaxed_in": "r²SCAN", "starting_structure": "a guess, made by putting other elements into another crystal's structure, with its cell estimated from like compounds, by learned potentials and a fit to DFT's volumes"}, "ground_state": {"method": "r²SCAN", "program": "our DFT code", "energy_above_hull_meV_per_atom": 6, "magnetic_order": "ferromagnetic", "kind_of_order_is_decided_in_this_method": false}, "notes_on_the_results": {"notes": ["The basins leave out 3% of the cell, where the density is under 0.001 electrons per bohr³.", "The remaining notes are on the crystal's structure and ground state.", "The crystal's relaxation began in space group P6_3/mmc with 26 atoms in the primitive cell, and didn't keep that symmetry.", "The crystal lies 6 meV per atom above another structure of this formula, one built by analogy with a form of K₃SmSi₂O₇, in space group P6_3/mcm.", "The magnetic order is undecided, since the lowest states are too close to rank with confidence."]}, "run_times": {"this_property": ["Our DFT code, r²SCAN single point with Bader charges (26 atoms, 147 k-points, spin-polarised): 1.7 min on 16 vCPUs (Intel Xeon)."]}}